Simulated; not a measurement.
{"formula": "YCuTe2", "space_group": "Pnma", "property": "spin–orbit splittings at the band edges", "method": {"name": "r²SCAN with spin–orbit coupling", "program": "dft", "known_error": "In our tests on 11 semiconductors with no atom heavier than tellurium, r²SCAN's split-off energies were typically 5% under the measured ones (in Carrier and Wei, arXiv:cond-mat/0403409), while its gaps are usually too narrow, and its spin splittings have had only one test against measurement (Sakano et al., arXiv:1205.3005)."}, "notes": ["The bands, and so the gap, were made self-consistent with spin–orbit coupling, with no atom moved.", "The crystal has an inversion, which with time reversal keeps every level twofold, so no band's spins are split.", "Coordinates of k are in the reciprocal axes of the conventional cell.", "The remaining notes are on the crystal's structure and ground state.", "r²SCAN+rVV10 puts Cu's and Ag's filled d levels too high, so such a compound's gap is typically 0.6 to 1.1 eV too narrow, and can close.", "With spin–orbit coupling a gap in r²SCAN+rVV10 is usually too narrow, so it needn't be nearer the real one than the gap without."], "caution": "The crystal's structure or ground state is in some doubt; see the notes after the results.", "values": {"r²SCAN_gap_without_the_coupling_eV": 0.81, "r²SCAN_gap_with_the_coupling_eV": 0.6, "valence_top_at": "Γ", "conduction_bottom_at": "near k = (0, 0, 0.25)", "valence_spin_splitting_meV": 0, "valence_spin_splitting_coefficient_α_eV_Å": 0, "conduction_spin_splitting_meV": 0, "conduction_spin_splitting_coefficient_α_eV_Å": 0}, "measured": ["Measured on YCuTe2 (low-temperature trigonal, P-3m1): band gap 0.6 eV (ceramic)."], "structure": {"cell": {"a": 14.896, "b": 4.314, "c": 6.944}, "sites": [["Y", "4c", 0.1241, 0.25, 0.0131], ["Cu", "4c", 0.4514, 0.25, 0.8434], ["Te", "4c", 0.2872, 0.25, 0.7387], ["Te", "4c", 0.453, 0.25, 0.2319]], "relaxed_in": "r²SCAN+rVV10", "starting_structure": "a guess, made by putting other elements into another crystal's structure, and relaxing or resizing it with learned potentials"}, "ground_state": {"method": "r²SCAN+rVV10", "program": "dft", "energy_above_hull_meV_per_atom": 38, "magnetic_order": "none"}, "notes_on_the_results": {"notes": ["Without the coupling, the valence edge at Γ has three levels within 96 meV. With it, the second pair of levels there lies 69 meV lower than the first, and the third 603 meV lower. The closest fit to one threefold level has a split-off energy of 565 meV. That doesn't count as a value, since without the coupling another level lies 369 meV lower, and the coupling here may be strong enough to mingle the two.", "Without the coupling, the conduction edge isn't a threefold level that lies clear of the other bands, so it gets no split-off energy.", "The remaining notes are on the crystal's structure and ground state.", "Another structure of this formula, one from the Materials Project in space group P2/m, lies 16 meV per atom below the crystal."]}, "run_times": {"this_property": ["r²SCAN single point, 2 runs (16 atoms): 14 s (24 k-points) and 44 s (84 k-points) on 4 vCPUs (Intel Xeon).", "r²SCAN single point with band energies, 2 runs (16 atoms, 64 k-points): 17 s (bands at 33 k-points) and 27 s (bands at 90 k-points) on 16 vCPUs (Intel Xeon).", "r²SCAN single point with band energies (16 atoms, 64 k-points, bands at 8 k-points): 42 s on 4 vCPUs (Intel Xeon).", "r²SCAN+SOC single point with band energies (16 atoms, 32 k-points, with a search for the band edges over many further k-points): 35 s on 16 vCPUs (Intel Xeon).", "Together these used 28 vCPU-minutes."]}}